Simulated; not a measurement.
{"formula": "La3NiAlS7", "space_group": "P6_3", "property": "electronic permittivity and Born charges", "method": {"name": "HSE06 perturbation theory, with the ions held, on the structure from r²SCAN, in its magnetic order", "program": "dft", "known_error": "In our tests of HSE06 on 15 magnetic insulators, beside four in which it gave no value or didn't finish, the electronic permittivity was typically 6% from the measured one, and no crystal's mean error was much over 10%, except in two compounds of Eu, whose values were 20 and 51% too high."}, "notes": ["The indices and the reflectance, at normal incidence, hold well below the gap and above the vibrations, and the polarisability is by Clausius and Mossotti's relation. A single permittivity is a mean over directions, and the single index and the reflectance follow from the mean electronic permittivity. The principal indices are listed lowest first, and the birefringence is their spread.", "Tensors have x along a and y in the plane of a and b, and a Born tensor is that of the atom at its site's listed position, with a row for each direction of the field. An element's sites are numbered in the structure's order.", "The structure's stability wasn't tested in HSE06.", "The remaining notes are on the crystal's structure and ground state.", "r²SCAN can choose the wrong magnetic order, or give one to a crystal that really has none."], "caution": "Some of these results are doubtful; see the notes after them.", "structure": {"cell": {"a": 10.134, "c": 6.13}, "sites": [["La", "6c", 0.1439, 0.3736, 0], ["Ni", "2a", 0, 0, 0.3053], ["Al", "2b", "1/3", "2/3", 0.4229], ["S", "2b", "1/3", "2/3", 0.7846], ["S", "6c", 0.0875, 0.2227, 0.5644], ["S", "6c", 0.0999, 0.579, 0.2793]], "relaxed_in": "r²SCAN", "starting_structure": "a calculated one from the Materials Project"}, "values": {"electronic_permittivity": 6.13, "refractive_index": 2.48, "principal_refractive_indices": [2.469, 2.469, 2.488], "birefringence": 0.018, "reflectance_below_the_gap": 0.18, "electronic_polarisability_Å3_per_formula_unit": 41.1, "electronic_permittivity_tensor": [[6.1, 0, 0], [0, 6.1, 0], [0, 0, 6.19]], "born_charges_e": [{"site": "La", "mean": 4.21, "tensor": [[3.6, -0.21, 0.27], [-0.12, 5.28, 0.52], [0.29, 0.09, 3.75]]}, {"site": "Ni", "mean": 1.65, "tensor": [[1.26, -0.01, 0], [0.01, 1.26, 0], [0, 0, 2.41]]}, {"site": "Al", "mean": 2.55, "tensor": [[2.35, 0.08, 0], [-0.08, 2.35, 0], [0, 0, 2.96]]}, {"site": "S1", "mean": -2.39, "tensor": [[-2.25, 0, 0], [0, -2.25, 0], [0, 0, -2.68]]}, {"site": "S2", "mean": -2.44, "tensor": [[-2.59, -0.05, 0.09], [-0.15, -2.05, -0.35], [0, -0.23, -2.67]]}, {"site": "S3", "mean": -2.37, "tensor": [[-2.67, 0.27, 0.23], [0.33, -2.47, -0.18], [0.33, -0.14, -1.98]]}]}, "ground_state": {"method": "r²SCAN", "program": "dft", "energy_above_hull_meV_per_atom": 0, "magnetic_order": "antiferromagnetic"}, "notes_on_the_results": {"notes": ["The field's k-mesh was a little too coarse. So HSE06's response is corrected by half of the change that PBEsol+U shows from that mesh to a converged one, since HSE06's electronic permittivity changed by about that share in our tests. Uncorrected, the mean electronic permittivity is 6.05.", "The remaining notes are on the crystal's structure and ground state.", "Without a U, the gap in r²SCAN of a compound with moments on an open d shell can be several times too narrow."]}, "run_times": {"this_property": ["HSE06 single point (24 atoms, 12 k-points, spin-polarised): 76 s on 16 vCPUs (AMD EPYC).", "HSE06 DFPT permittivity and Born charges with their ground state (24 atoms, 12 k-points, spin-polarised): 32 min on 32 vCPUs (AMD EPYC).", "PBEsol+U single point (24 atoms, 36 k-points, spin-polarised): 52 s on 4 vCPUs (AMD EPYC).", "PBEsol+U single point (24 atoms, 96 k-points, spin-polarised): 26 s on 16 vCPUs (AMD EPYC).", "PBEsol+U single point with band energies, 2 runs (24 atoms, 96 k-points, spin-polarised): 46 s (bands at 33 k-points) and 47 s (bands at 41 k-points) on 16 vCPUs (AMD EPYC).", "PBEsol+U DFPT permittivity and Born charges with their ground state, 2 runs (24 atoms, spin-polarised): 2.8 min (12 k-points) and 9.4 min (45 k-points, 96-point k-mesh for the field's response in a reduced basis) on 16 vCPUs (AMD EPYC).", "Together these used 21 vCPU-hours."]}}